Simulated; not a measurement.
{"formula": "ThS2", "space_group": "Pnma", "property": "phonon spectrum", "method": {"name": "harmonic phonons by finite displacements in r²SCAN", "program": "The DFT code for the forces and phonopy 4.13 for the interpolation, with our own scripts for the force constants and sums", "known_error": "In our tests of r²SCAN on insulators without moments, the highest optical frequency at Γ, without any longitudinal shift, was typically 1.3% from the measured one (91 crystals) and the entropy at 298 K 1.2% (62), with nine in ten within about 6 and 4%, but one soft polar mode was 30% too low."}, "notes": ["The force constants are from frozen waves at 8 distinct wavevectors, on a superlattice that is at least 8 Å across.", "The LO–TO splitting is from Born charges and ε∞ found by perturbation theory with r²SCAN.", "The optical frequencies at Γ are without the shift of the longitudinal modes.", "On a superlattice under 10 Å across the displacements may be off by 5% or more, since it has few of the long waves on which they rest.", "The sums over the modes are given whether or not the crystal survives to each temperature, and leave out anharmonicity and thermal expansion.", "An instability between the calculated wavevectors could be missed, as could a weak one to a uniform strain.", "The Debye temperature is that of a Debye spectrum with the same mean frequency, and can lie far from the usual one, which rests on the sound waves.", "The dispersion's lines are in the reciprocal axes of the conventional cell, and run from Γ up to the wave that doubles the primitive cell. A point with * is interpolated, which is least sure for the lowest branches, and can make a real mode imaginary. At ζ = 0 the longitudinal modes have their shift for that direction. On a superlattice under 10 Å across, a low mode with * can be off by half or more, as one was in our test of HfVGe.", "Wavevectors q are in the reciprocal axes of the conventional cell.", "The vibrations are calculated without spin–orbit coupling, which can shift them with such heavy atoms.", "The remaining notes are on the crystal's structure and ground state.", "A real form can lie above another if it is made at high pressure or temperature. DFT can also misrank two forms, as r²SCAN puts rutile above anatase, and hcp Co above bcc.", "The gap in r²SCAN is typically 20 to 30% too narrow, by our tests."], "values": {"has_imaginary_modes": false, "highest_frequency_cm-1": 343, "optical_frequencies_at_gamma_cm-1": [44, 60, 63, 64, 75, 92, 92, 114, 143, 147, 164, 167, 173, 182, 187, 196, 199, 202, 210, 213, 239, 251, 252, 258, 266, 278, 286, 287, 290, 292, 303, 320, 334], "highest_longitudinal_frequency_at_gamma_cm-1": 343, "frequencies_at_zone_boundary_cm-1": {"q = (0, 0, 1/2)": [31, 31, 44, 44, 61, 61, 76, 76, 90, 90, 125, 125, 158, 158, 167, 167, 192, 192, 195, 195, 208, 208, 250, 250, 255, 255, 258, 258, 276, 276, 287, 287, 316, 316, 340, 340], "q = (1/2, 0, 0)": [45, 45, 48, 48, 55, 55, 70, 70, 95, 95, 122, 122, 159, 159, 179, 179, 185, 185, 189, 189, 209, 209, 250, 250, 254, 254, 271, 271, 287, 287, 295, 295, 300, 300, 326, 326], "q = (1/2, 0, 1/2)": [50, 50, 53, 53, 62, 62, 68, 68, 107, 107, 112, 112, 163, 163, 167, 167, 185, 185, 186, 186, 213, 213, 243, 243, 251, 251, 268, 268, 285, 285, 287, 287, 318, 318, 328, 328], "q = (1/2, 1/2, 1/2)": [52, 52, 52, 52, 78, 78, 78, 78, 120, 120, 120, 120, 163, 163, 163, 163, 179, 179, 179, 179, 213, 213, 213, 213, 258, 258, 258, 258, 286, 286, 286, 286, 319, 319, 319, 319], "q = (0, 1/2, 1/2)": [53, 53, 66, 66, 77, 77, 83, 83, 100, 100, 127, 127, 155, 155, 167, 167, 184, 184, 191, 191, 216, 216, 234, 234, 239, 239, 261, 261, 279, 279, 297, 297, 314, 314, 317, 317], "q = (1/2, 1/2, 0)": [54, 54, 54, 54, 82, 82, 82, 82, 120, 120, 120, 120, 163, 163, 163, 163, 178, 178, 178, 178, 220, 220, 220, 220, 256, 256, 256, 256, 280, 280, 280, 280, 322, 322, 322, 322], "q = (0, 1/2, 0)": [55, 55, 66, 66, 71, 71, 77, 77, 118, 118, 120, 120, 161, 161, 168, 168, 189, 189, 195, 195, 197, 197, 231, 231, 248, 248, 255, 255, 281, 281, 297, 297, 309, 309, 322, 322]}, "dispersion_cm-1": {"(ζ, 0, 0)": {"ζ = 0": [0, 0, 0, 44, 60, 63, 64, 75, 92, 107, 114, 143, 147, 164, 167, 182, 187, 192, 196, 199, 210, 213, 239, 249, 251, 258, 266, 278, 286, 287, 290, 292, 292, 303, 320, 336], "ζ = 1/4*": [25, 29, 48, 52, 58, 58, 61, 72, 81, 111, 116, 134, 151, 165, 170, 181, 187, 189, 192, 195, 209, 210, 243, 252, 252, 256, 266, 276, 286, 287, 291, 294, 297, 301, 321, 333], "ζ = 1/2": [45, 45, 48, 48, 55, 55, 70, 70, 95, 95, 122, 122, 159, 159, 179, 179, 185, 185, 189, 189, 209, 209, 250, 250, 254, 254, 271, 271, 287, 287, 295, 295, 300, 300, 326, 326]}, "(0, ζ, 0)": {"ζ = 0": [0, 0, 0, 44, 60, 63, 64, 75, 92, 92, 114, 143, 164, 167, 173, 182, 187, 196, 199, 202, 210, 213, 232, 239, 251, 252, 266, 278, 286, 287, 290, 292, 303, 304, 320, 334], "ζ = 1/4*": [34, 43, 58, 58, 67, 83, 87, 90, 91, 98, 99, 132, 165, 168, 170, 173, 181, 187, 192, 208, 211, 216, 222, 227, 240, 252, 267, 267, 280, 292, 292, 294, 308, 313, 320, 322], "ζ = 1/2": [55, 55, 66, 66, 71, 71, 77, 77, 118, 118, 120, 120, 161, 161, 168, 168, 189, 189, 195, 195, 197, 197, 231, 231, 248, 248, 255, 255, 281, 281, 297, 297, 309, 309, 322, 322]}, "(0, 0, ζ)": {"ζ = 0": [0, 0, 0, 44, 60, 63, 64, 80, 92, 92, 114, 143, 147, 167, 173, 182, 183, 187, 196, 199, 202, 213, 239, 251, 252, 255, 258, 266, 278, 286, 287, 292, 296, 320, 334, 343], "ζ = 1/4*": [17, 22, 41, 44, 61, 62, 63, 74, 88, 106, 108, 138, 150, 165, 170, 172, 188, 191, 195, 197, 204, 212, 243, 253, 253, 255, 256, 268, 269, 285, 286, 287, 306, 320, 336, 342], "ζ = 1/2": [31, 31, 44, 44, 61, 61, 76, 76, 90, 90, 125, 125, 158, 158, 167, 167, 192, 192, 195, 195, 208, 208, 250, 250, 255, 255, 258, 258, 276, 276, 287, 287, 316, 316, 340, 340]}}, "density_of_states": {"bin_width_cm-1": 20, "percent_of_modes": [0, 1, 8, 10, 5, 6, 3, 3, 10, 9, 6, 5, 7, 7, 9, 7, 4, 0]}, "mean_frequency_cm-1": 186, "mean_frequency_by_element_cm-1": {"Th": 93, "S": 232}, "debye_temperature_of_the_mean_frequency_K": 357, "widest_gap_cm-1": 0, "zero_point_energy_meV_per_atom": 34.6, "vibrational_free_energy_meV_per_atom": {"50 K": 34, "100 K": 30, "200 K": 12, "298 K": -17, "600 K": -148, "1000 K": -380}, "vibrational_entropy_J_per_K_mol_atoms": {"50 K": 4.0, "100 K": 11.2, "200 K": 23.7, "298 K": 32.5, "600 K": 49.2, "1000 K": 61.8}, "isochoric_heat_capacity_J_per_K_mol_atoms": {"50 K": 6.8, "100 K": 14.4, "200 K": 21.1, "298 K": 23.0, "600 K": 24.4, "1000 K": 24.8}, "isochoric_specific_heat_at_298_K_J_per_g_K": 0.233, "mean_on_site_force_constant_N_per_m": {"Th": 154, "S": 110}, "rms_displacement_along_one_axis_at_298_K_Å": {"Th": 0.083, "S": 0.09}, "rms_displacement_along_one_axis_at_0_K_Å": {"Th": 0.031, "S": 0.051}, "rms_displacement_by_axis_at_298_K_Å": {"Th": {"a": 0.081, "b": 0.083, "c": 0.085}, "S": {"a": 0.087, "b": 0.094, "c": 0.087}}}, "measured": ["Measured: Debye temperature 380 K (PbCl2 type, calorimetric, derived from heat capacity at 51 to 298 K).", "Measured: heat capacity 70.29 J/(mol K), or 23.43 J/(K·mol of atoms) (296.18 K).", "Measured: heat capacity 23.43 J/(K·mol of atoms) (298 K, slightly extrapolated from data at 53-279 K, low-temperature calorimetry).", "Measured: heat capacity 70.5 J/(mol K), or 23.5 J/(K·mol of atoms).", "Measured: standard entropy 96.2 J/(mol K), or 32.1 J/(K·mol of atoms) (orthorhombic, 298 K).", "Measured: standard entropy 96.2 J/(mol K), or 32.1 J/(K·mol of atoms) (298.15 K).", "Measured: standard entropy 96.2 J/(mol K) (orthorhombic, 298 K)."], "structure": {"cell": {"a": 7.287, "b": 4.31, "c": 8.648}, "sites": [["Th", "4c", 0.2499, 0.25, 0.1163], ["S", "4c", 0.3605, 0.25, 0.4287], ["S", "4c", 0.4729, 0.25, 0.8354]], "relaxed_in": "r²SCAN", "starting_structure": "a measured one from the Crystallography Open Database"}, "ground_state": {"method": "r²SCAN", "program": "dft", "energy_above_hull_meV_per_atom": 13, "magnetic_order": "none"}, "notes_on_the_results": {"notes": ["The zone's boundary is listed only where a wave doubles the cell. The softest mode there has 84% of its kinetic energy on Th and 16% on S, and moves the atoms mostly along b. Th moves furthest.", "The spectrum has no gap wider than 6 cm⁻¹.", "The remaining notes are on the crystal's structure and ground state.", "The crystal lies 13 meV per atom above another structure of this formula, one from Alexandria in space group Fm-3m."]}, "run_times": {"this_property": ["r²SCAN single point (12 atoms, 96 k-points): 17 s on 4 vCPUs (AMD EPYC).", "r²SCAN single point, 50 runs: from 10 s (12 atoms, 96 k-points) to 33 s (24 atoms, 48 k-points) on 16 vCPUs (AMD EPYC), summing to 18 min.", "r²SCAN DFPT permittivity and Born charges with their ground state (12 atoms, 90 k-points, further k-points of its own for the field's response): 44 s on 16 vCPUs (AMD EPYC).", "phonopy, phonon spectrum and thermal properties from given force constants (12 atoms): 2 s on 4 vCPUs (AMD EPYC).", "phonopy, phonon density of states from given force constants (12 atoms): 2 s on 4 vCPUs (AMD EPYC).", "phonopy, phonon dispersion from given force constants (12 atoms): 1 s on 4 vCPUs (AMD EPYC).", "Together these used 5.1 vCPU-hours."]}}